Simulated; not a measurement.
{"formula": "Bi2Ge3Te6", "space_group": "R3m", "property": "relaxed structure and formation energy", "method": {"name": "r²SCAN+rVV10", "program": "dft", "known_error": "On layered crystals in our tests, it missed measured formation enthalpies by 0.08 eV per atom and volumes by 1.9% on average. Its competing phases and elements may have used any of our builds. Put on one zero, their energies agreed within 0.13 meV per atom in nine of ten, but about one magnetic run in fifty ended in another state."}, "notes": ["A learned potential took the relaxation's first steps, and DFT finished it. No distortion of lower symmetry was looked for, except any that an order of spins or orbitals brings, so the crystal may be unstable against one.", "The values with spin–orbit coupling rest on a further run, with no atom moved. All the others leave it out. In our tests on four compounds of Pb, formation energies lay 0.12 eV per atom below measured enthalpies on average without the coupling, and 0.03 below with it.", "The hull is built from a list of measured and predicted phases of these elements, in the same method. Most of those were relaxed by a learned potential and then loosely by DFT, which in a few left the potential's cell as it was.", "Without spin–orbit coupling, which lowers free atoms of Tl, Pb, Bi and Po, the cohesive energy is too high.", "A label such as Bi1 counts that element's sites, in the structure's order.", "The formation energy is relative to rhombohedral Bi, diamond Ge and trigonal Te.", "A real form can lie above another if it is made at high pressure or temperature. DFT can also misrank two forms, as r²SCAN puts rutile above anatase, and hcp Co above bcc."], "caution": "Some of these results are doubtful; see the notes after them.", "values": {"formation_energy_eV_per_atom": -0.114, "energy_above_hull_meV_per_atom": 58, "cohesive_energy_eV_per_atom": 3.05, "band_gap_eV": 0.0, "states_at_fermi_level_per_eV_per_atom": 0.1, "unenhanced_sommerfeld_coefficient_mJ_per_K2_per_mol_of_atoms": 0.22, "density_g_per_cm3": 6.93, "volume_Å3_per_atom": 30.53, "magnetic_order": "none", "formation_energy_with_spin_orbit_eV_per_atom": -0.088, "band_gap_with_spin_orbit_eV": 0.0, "states_at_fermi_level_with_spin_orbit_per_eV_per_atom": 0.09, "dimensions_of_bonding": 2, "is_polar": true, "nearest_neighbours_Å": {"Ge–Te": 2.81, "Bi–Te": 3.04}, "neighbours": {"Bi1 and Bi2": "6 Te at 3.04 to 3.25 Å [BiTe₆ octahedron, angles 82 to 95°]", "Ge1, Ge2 and Ge3": "6 Te (3 at 2.81 to 2.82 and 3 at 3.26 to 3.29 Å)", "Te1": "6 Ge (3 at 2.82 and 3 at 3.29 Å)", "Te2 and Te5": "3 Ge at 2.81 Å", "Te3 and Te6": "3 Bi at 3.04 to 3.05 Å and 3 Ge at 3.26 to 3.28 Å", "Te4": "6 Bi (3 at 3.22 and 3 at 3.25 Å)"}, "lowest_mixture_of_other_formulas": [{"formula": "BiGeTe3", "space_group": "P-31m", "share_of_atoms": 0.909, "formation_energy_eV_per_atom": -0.189, "structure_is_by_analogy": true}, {"formula": "Ge", "share_of_atoms": 0.091}], "energy_above_that_mixture_meV_per_atom": 58}, "measured": ["Measured on Ge3Bi2Te6 (R-3m): band gap 0.24 eV (0 K, intrinsic conductivity against temperature).", "Measured on Ge3Bi2Te6 (R-3m): band gap 0.24 eV (0 K).", "Measured: density 7.15 g/cm³ (directly measured density).", "Measured on Ge3Bi2Te6 (R-3m): formation enthalpy -234 kJ/mol.", "Measured: volume 28.37 Å³/atom (diffraction)."], "structure": {"cell": {"a": 4.242, "c": 64.66}, "sites": [["Bi", "3a", 0, 0, 0], ["Bi", "3a", 0, 0, 0.2679], ["Ge", "3a", 0, 0, 0.4504], ["Ge", "3a", 0, 0, 0.5398], ["Ge", "3a", 0, 0, 0.7281], ["Te", "3a", 0, 0, 0.0831], ["Te", "3a", 0, 0, 0.185], ["Te", "3a", 0, 0, 0.3615], ["Te", "3a", 0, 0, 0.6343], ["Te", "3a", 0, 0, 0.8051], ["Te", "3a", 0, 0, 0.9067]], "relaxed_in": "r²SCAN+rVV10", "before_relaxation": {"source": "a calculated one from the Materials Project", "space_group": "R3m", "cell": {"a": 4.318, "c": 65.692}, "sites": [["Bi", "3a", 0, 0, 0], ["Bi", "3a", 0, 0, 0.2692], ["Ge", "3a", 0, 0, 0.4515], ["Ge", "3a", 0, 0, 0.5421], ["Ge", "3a", 0, 0, 0.7277], ["Te", "3a", 0, 0, 0.082], ["Te", "3a", 0, 0, 0.188], ["Te", "3a", 0, 0, 0.3607], ["Te", "3a", 0, 0, 0.6349], ["Te", "3a", 0, 0, 0.8058], ["Te", "3a", 0, 0, 0.9088]]}}, "notes_on_the_results": {"notes": ["The states at the Fermi level are averaged over about 0.1 eV. Its bands overlap so little that this average may be what gives it most of them, so they and the Sommerfeld coefficient are only rough.", "Through its 6 Te, each Bi shares edges with 9 Bi and 3 Ge, and corners with 3 Bi (Bi–Te–Bi 179°) and 3 Ge. Through its 6 Te, Ge1 shares edges with 9 Ge, and corners with 3 Ge (Ge–Te–Ge 168°). Through its 6 Te, Ge2 shares edges with 3 Bi and 6 Ge, and corners with 3 Bi. Through its 6 Te, Ge3 shares edges with 3 Bi and 9 Ge, and corners with 3 Bi and 3 Ge (Ge–Te–Ge 168°).", "The strongest bonds, judged by their lengths, form layers, and the shortest contact between those is Ge–Te at 3.29 Å.", "Another structure of this formula, one built by analogy with a form of Ge₃As₂Te₆, in space group R-3m, lies 15 meV per atom below the crystal. That structure has a formation energy of −0.129 eV per atom and 30.2 Å³ per atom, and is listed with 11 atoms in its primitive cell. On its own mesh of k-points, that structure's gap is 0.8 eV in r²SCAN+rVV10 (a full calculation, which looks between those k-points, may find it up to 1 eV narrower, or closed).", "The relaxed crystal is itself among the listed phases, one from the Materials Project, and the Materials Project or the COD lists a sample in its space group.", "No moments survive from a start with parallel spins.", "It has no gap, as the valence and conduction bands overlap, by at least 0.10 eV.", "With spin–orbit coupling it has no gap, as the valence and conduction bands overlap by at least 0.10 eV. Without it there is none, as they overlap by at least 0.10 eV. The two overlaps come from different k-points, so a change in them needn't all be the coupling's.", "Its bands, in r²SCAN+rVV10, touch or overlap only slightly, and that functional can close a real gap."]}, "run_times": {"relaxation_and_ground_state": ["r²SCAN+rVV10 single point, 2 runs (11 atoms): 14 s (121 k-points, light settings) and 19 s (49 k-points, spin-polarised) on 4 vCPUs (AMD EPYC).", "r²SCAN+rVV10 single point (11 atoms, 121 k-points, spin-polarised, light settings): 9 s on 16 vCPUs (AMD EPYC).", "r²SCAN+rVV10 relaxation, 2 runs (11 atoms): 13 s (361 k-points, 2 steps) and 30 s (169 k-points, 9 steps) on 16 vCPUs (AMD EPYC).", "r²SCAN+rVV10 single point with band energies, 4 runs (11 atoms, 169 k-points): from 8 s (bands at 17 k-points) to 61 s (bands at 83 k-points) on 16 vCPUs, summing to 2.1 min.", "r²SCAN+rVV10 single point with density of states (11 atoms, 64 k-points, 512-point k-mesh for the density of states): 9 s on 16 vCPUs (Intel Xeon).", "r²SCAN+rVV10+SOC single point with density of states (11 atoms, 64 k-points, 512-point k-mesh for the density of states): 1.8 min on 16 vCPUs (AMD EPYC).", "r²SCAN+rVV10+SOC single point with band energies, 2 runs (11 atoms, 64 k-points): 19 s (bands at 11 k-points) and 6.4 min (with a search for the band edges over many further k-points) on 16 vCPUs (AMD EPYC).", "Together these used 3.2 vCPU-hours."]}}